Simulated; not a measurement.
{"property": "core-level binding energies and their shifts (XPS)", "surface": "hydroxylated monoclinic ZrO₂(-111), with 4.5 bridging OH per nm²", "species": "SiMe3Cl (chlorotrimethylsilane), after a reaction on the surface. It is split into C3H9Si (bonded to the surface's O) and Cl (bonded to the surface's Zr). Within the adsorbate 1 Si–Cl bond opened. Within the slab 1 Zr–O bond opened.", "structure_from": "r²SCAN+rVV10 in our DFT code relaxed it, after a search with a learned potential. That search was for the whole adsorbate and met this product on the way, so other products may lie lower, and the barrier to it wasn't calculated. In that functional it lies at -1.93 eV from the clean slab and the free adsorbate.", "series": ["Core levels of the products of the adsorption of trimethylsilyl compounds, Me3SiX, on hydroxylated monoclinic ZrO₂(-111), with 4.5 bridging OH per nm², changing the group X", "Core levels of the products of the adsorption of the methylchlorosilanes on hydroxylated monoclinic ZrO₂(-111), with 4.5 bridging OH per nm², changing the number of Cl", "Core levels of the products of the adsorption of SiMe3Cl on hydroxylated crystalline oxides, changing the oxide", "Core levels of the products of the adsorption of SiMe3Cl on monoclinic ZrO₂(-111), changing how the surface is ended"], "slab": "The slab was cut from the bulk crystal, with 3 trilayers, of which the lowest is held. Water was split on it, at places that were sought with the learned potential PET-MAD and ranked in r²SCAN+rVV10. Its back has the same ending, which is held too. Here its cell has 21 H, 78 O, 36 Zr, Si, 3 C and Cl in all, on 1.33 nm², which makes 0.75 of the added species per nm². Every OH bridges two Zr, whereas half of those on the like face of HfO₂ are terminal, so the two differ in their sites as well as their cation.", "definition": "A binding energy is the energy that takes one electron out of that atom's core shell, with the other electrons relaxed and the nuclei held, as in the main line of an X-ray photoelectron spectrum (XPS). It counts from the clean face's vacuum level, with the substrate's own lines held where they are on the clean face, as spectra are aligned in practice. A measured spectrum counts from the sample's Fermi level, and so lies several eV lower, so it's the distances between the lines here, the substrate's included, that compare with one. A shift is this line less the other, so that a positive one is a higher binding energy. Its initial-state part is the change in the depth of the shell's Kohn–Sham level without a hole, and its final-state part is the rest, which is negative where the hole is better screened. Satellites, multiplets and vibrations are left out.", "method": "Plane-wave PAW DFT in VASP 6.6.1, in r²SCAN, HSE06 and PBEsol, all on that one structure, with a cutoff of 450 eV, real-space projectors, Gaussian smearing of 0.05 eV, the Γ point, and the Coulomb kernel cut off across the vacuum. The PAW files are H, O, Zr_sv, Si_GW, C and Cl_GW. Each energy is the difference of two self-consistent total energies, with and without the hole (ΔSCF). The hole is spherical and has no spin, and the rest of the core is frozen. The runs have no spin. The electron leaves the slab. Our own classical correction turns the thin slab, with a hole in every cell, into a thick solid with one hole. It treats the hole as a charge in a layered dielectric (after Komsa and Pasquarello, Phys. Rev. Lett. 110, 095505, 2013), whose permittivity is the slab's own answer to a field in r²SCAN. With a hole the bands' fillings are held, with few or no empty bands, so VASP's warnings of too few bands and of their order are expected. The energy is minimised until a step gains under 3 meV, or for at most 16 steps (twice, if those still gain over 30), in PBEsol from the ground state's orbitals, and then in each other functional from the last one's. That aims at the state which grows out of the ground state, though where the hole pulls an empty level down, electrons can drift into it. Charges are Bader's, from critic2, and count the hole's own. They're only a rough guide to a shift, since a hole makes its atom's basin swell, and the border between two atoms of one element moves easily. So a species' gain of Bader electrons overstates what the hole draws from the slab, most of all where its atom is bonded to the surface. A bond here is a distance within about 0.4 Å of the sum of two covalent radii. For H that is 0.3 Å, so a line's fragment may be named without an H that bridges to the surface.", "scale": "The calculation gives only differences, so each functional is made to match one measured line of each element, which no shift depends on: Si 2p3/2 at 107.1 eV in SiH4 gas (our estimate from the 107.3 eV that Ozaki et al., 2016 give for Si 2p, which we take for the doublet's centre); Cl 2p3/2 at 207.39 eV in HCl gas (as given by Beach, 1985); C 1s at 290.84 eV in CH4 gas (as given by Wang and Chong, 2025); Zr 3d5/2 at 178.8 eV from the Fermi level in zirconium (as given by the X-Ray Data Booklet), with HSE06 made to match r²SCAN on ZrCl4 gas instead; O 1s at 539.9 eV in H2O gas (as given by Ozaki et al., 2016). ", "known_errors": "Our lab check was on OH, water and small molecules on oxides, half of them on TiO₂. r²SCAN missed 14 measured shifts between two lines of one element in one sample by 0.30 eV on average, or 11% of their mean size (HSE06 by 0.31 eV and PBEsol by 0.29 eV), and by 1.1 at most, and had the right sign in 14 of the 14 of 0.2 eV or more. It missed 4 distances between lines of unlike elements by 0.34 eV on average, or 0.16% (HSE06 by 0.26 eV and PBEsol by 0.53 eV), and by 0.5 at most. That met our own marks. It had no case like this one, with such a species on this sort of substrate, so these values' errors may be larger. A transition metal's own line in a compound is less sure: r²SCAN missed 6 measured shifts of Ti, Cr, Fe and Co between gases by 0.45 eV on average, or 18% (HSE06 by 0.30 eV). The scale of Zr is set in a metallic crystal, and carries over to other materials less well. On such scales r²SCAN's binding energies of gases were off from measurements by -0.1 to +0.1 eV for Sn, -1.2 to -0.3 eV for Ti, -1.1 to -0.3 eV for Cr, +0.3 to +0.4 eV for Fe and +0.2 to +0.9 eV for Co (at most 0.3%), and no other element was tested. A distance between such a line and another element's has that error too, and shifts between like compounds should be surer. On the molecules by which we chose the PAW files, r²SCAN's shifts differed on average from those of all-electron PySCF, whose whole core relaxes, by 0.18 eV for Si (7%; 6 molecules; 0.11 eV in the final-state part alone), 0.09 eV for Cl (3%; 7 molecules; 0.03 eV in the final-state part alone), 0.05 eV for C (1%; 10 molecules; 0.03 eV in the final-state part alone), 0.05 eV for Zr (2%; 4 molecules; 0.05 eV in the final-state part alone) and 0.03 eV for O (2%; 8 molecules; 0.05 eV in the final-state part alone). In tests on a few insulators and semiconductors, a line moved by 0.03 eV on average and 0.16 at most with the holes twice as far apart, at the same coverage (21 holes, in PBEsol); by 0.03 eV on average and 0.10 at most with a thicker slab (9 holes, in PBEsol); by 0.01 eV on average and 0.08 at most with a finer k-mesh (15 holes, in PBEsol); by 0.03 eV on average and 0.13 at most with a cutoff of 600 eV and exact projectors (9 holes, in r²SCAN). Between our thin slabs of one compound, the distance of the substrate's own lines from each other varies by up to about 0.4 eV (0.7 in SrTiO₃). No shift of a surface species from a free molecule was checked against measurements, and such a one also has the error of the face's vacuum level. The lines are for this coverage, and include the field of the species in the other cells. In three PBEsol tests outside metals, a quarter of the coverage moved a line by 0.14 to 0.37 eV, or 14 to 27% of the species' change to the vacuum level. A line also depends on its structure: bonds 0.02 Å shorter moved one molecule's Hf 4f by 0.22 eV.", "substrate": {"about": "Its own lines are of a hole on one atom near the clean slab's middle, which is only 5 Å under its outermost atoms, moved by their initial-state shifts to the mean of that element's atoms there.", "binding_energy_eV": {"Zr 3d5/2": {"r²SCAN": 186.1, "HSE06": 186.12, "PBEsol": 185.78}, "O 1s": {"r²SCAN": 534.66, "HSE06": 534.63, "PBEsol": 534.83}}, "standard_deviation_of_those_atoms'_levels_in_r²SCAN_eV": {"Zr": 0.05, "O": 0.22}, "electronic_permittivity_in_the_slab's_middle_in_r²SCAN": 4.9, "change_of_the_vacuum_level_from_the_clean_face's_in_r²SCAN_eV": 0.05}, "lines": [{"line": "Si 2p3/2", "atom": "Si1", "which_is": "Si in C3H9Si, bonded to 3 C, and to O of the surface", "atoms_like_it_with_itself": 1, "bond_lengths_ang": {"C": [1.86, 1.87, 1.87], "surface O": [1.7]}, "height_over_the_clean_face's_outermost_heavy_atom_ang": 1.8, "binding_energy_eV": {"r²SCAN": 106.0, "HSE06": 106.05, "PBEsol": 105.93}, "shifts": [{"from": "free SiMe3Cl's Si bonded to 3 C and Cl", "eV": {"r²SCAN": -0.91, "HSE06": -0.9, "PBEsol": -0.97}, "initial-state_part_in_r²SCAN_eV": 0.05, "final-state_part_in_r²SCAN_eV": -0.96}], "in_r²SCAN": {"bader_charge_without_and_with_the_hole_e": [2.89, 2.14], "species'_gain_of_bader_electrons_with_the_hole": 0.23, "correction_for_the_hole's_images_already_included_eV": 2.77}}, {"line": "Cl 2p3/2", "atom": "Cl2", "which_is": "Cl, bonded to Zr of the surface", "atoms_like_it_with_itself": 1, "bond_lengths_ang": {"surface Zr": [2.66]}, "hydrogen_bonds": ["accepted from O, 2.47 Å from the H", "accepted from O, 1.99 Å from the H"], "height_over_the_clean_face's_outermost_heavy_atom_ang": 1.1, "binding_energy_eV": {"r²SCAN": 202.64, "HSE06": 202.61, "PBEsol": 202.71}, "shifts": [{"from": "free SiMe3Cl's Cl bonded to Si", "eV": {"r²SCAN": -2.68, "HSE06": -2.69, "PBEsol": -2.61}, "initial-state_part_in_r²SCAN_eV": -1.14, "final-state_part_in_r²SCAN_eV": -1.54}], "in_r²SCAN": {"bader_charge_without_and_with_the_hole_e": [-0.75, 0.02], "species'_gain_of_bader_electrons_with_the_hole": 0.19, "correction_for_the_hole's_images_already_included_eV": 2.58}}, {"line": "C 1s", "atom": "C3", "which_is": "C in C3H9Si, bonded to 3 H and Si", "atoms_like_it_with_itself": 3, "bond_lengths_ang": {"H": [1.09, 1.09, 1.09], "Si": [1.87]}, "height_over_the_clean_face's_outermost_heavy_atom_ang": 1.7, "binding_energy_eV": {"r²SCAN": 289.11, "HSE06": 289.16, "PBEsol": 289.11}, "shifts": [{"from": "free SiMe3Cl's C bonded to 3 H and Si", "eV": {"r²SCAN": -1.04, "HSE06": -1.01, "PBEsol": -1.09}, "initial-state_part_in_r²SCAN_eV": 0.14, "final-state_part_in_r²SCAN_eV": -1.18}], "in_r²SCAN": {"bader_charge_without_and_with_the_hole_e": [-0.79, -1.41], "species'_gain_of_bader_electrons_with_the_hole": 0.1, "range_of_the_like_atoms'_initial-state_shifts_from_this_one_eV": [-0.26, 0.0], "correction_for_the_hole's_images_already_included_eV": 2.74}}, {"line": "Zr 3d5/2", "atom": "Zr4", "which_is": "surface Zr bonded to 6 O, and to Cl of the species", "atoms_like_it_with_itself": 1, "bond_lengths_ang": {"O": [2.06, 2.07, 2.1, 2.13, 2.2, 2.33], "species Cl": [2.66]}, "height_over_the_clean_face's_outermost_heavy_atom_ang": -1.5, "binding_energy_eV": {"r²SCAN": 185.84, "HSE06": 185.84, "PBEsol": 185.53}, "shifts": [{"from": "the substrate's own line", "eV": {"r²SCAN": -0.27, "HSE06": -0.29, "PBEsol": -0.25}, "initial-state_part_in_r²SCAN_eV": -0.34, "final-state_part_in_r²SCAN_eV": 0.07}], "in_r²SCAN": {"bader_charge_without_and_with_the_hole_e": [2.64, 2.69], "correction_for_the_hole's_images_already_included_eV": 2.29}}, {"line": "O 1s", "atom": "O5", "which_is": "surface O bonded to H and Zr, and to Si of the species", "atoms_like_it_with_itself": 1, "bond_lengths_ang": {"H": [1.0], "Zr": [2.27], "species Si": [1.7]}, "hydrogen_bonds": ["donated to Cl, 1.99 Å from the H"], "height_over_the_clean_face's_outermost_heavy_atom_ang": 0.5, "binding_energy_eV": {"r²SCAN": 537.2, "HSE06": 537.18, "PBEsol": 537.15}, "shifts": [{"from": "the substrate's own line", "eV": {"r²SCAN": 2.54, "HSE06": 2.55, "PBEsol": 2.32}, "initial-state_part_in_r²SCAN_eV": 1.36, "final-state_part_in_r²SCAN_eV": 1.18}], "in_r²SCAN": {"bader_charge_without_and_with_the_hole_e": [-1.5, -0.91], "correction_for_the_hole's_images_already_included_eV": 2.59}}, {"line": "Zr 3d5/2", "atom": "Zr6", "which_is": "surface Zr bonded to 6 O", "atoms_like_it_with_itself": 1, "bond_lengths_ang": {"O": [1.97, 2.16, 2.16, 2.17, 2.18, 2.21]}, "height_over_the_clean_face's_outermost_heavy_atom_ang": -1.4, "binding_energy_eV": {"r²SCAN": 186.46, "HSE06": 186.52, "PBEsol": 186.12}, "shifts": [{"from": "the substrate's own line", "eV": {"r²SCAN": 0.35, "HSE06": 0.4, "PBEsol": 0.33}, "initial-state_part_in_r²SCAN_eV": 0.28, "final-state_part_in_r²SCAN_eV": 0.07}], "in_r²SCAN": {"bader_charge_without_and_with_the_hole_e": [2.65, 2.68], "correction_for_the_hole's_images_already_included_eV": 2.28}}], "agreement_of_the_functionals": {"shifts_whose_sign_they_agree_on": 6, "shifts_whose_sign_they_disagree_on": 0, "their_mean_span": "0.09 eV, or 7% of the shifts' mean size"}, "clean_face's_top_atoms'_binding_energies_in_r²SCAN_eV": ["O bonded to H and 2 Zr, 0.0 Å deep: 535.68", "O bonded to H and 2 Zr, 0.3 Å deep: 536.22", "Zr bonded to 7 O, 1.2 Å deep: 186.55", "O bonded to 3 Zr, 1.2 Å deep: 534.07", "Zr bonded to 6 O, 1.7 Å deep: 185.88", "O bonded to 4 Zr, 2.6 Å deep: 534.58", "Zr bonded to 7 O, 2.0 Å deep: 186.24", "O bonded to 3 Zr, 1.8 Å deep: 534.34", "O bonded to 3 Zr, 2.8 Å deep: 534.17"], "structure": {"about": "In Å, with z along the outward normal. The atoms with lines are numbered, and the rest of the species and the slab's nearest atoms follow.", "cell_ang": [[11.97, 0.0, 0.0], [-4.981, 11.115, 0.0], [0.0, 0.0, 25.0]], "atoms": ["Si1 0.00 0.00 0.00", "Cl2 -3.58 1.64 -0.75", "C3 0.99 -1.58 -0.12", "Zr4 -4.09 1.39 -3.34", "O5 -1.08 0.10 -1.30", "Zr6 -9.89 1.70 -3.18", "H 1.25 -1.94 0.87", "H 0.43 -2.38 -0.61", "H 1.92 -1.41 -0.66", "C -1.08 -0.02 1.51", "H -1.77 -0.87 1.50", "H -0.48 -0.09 2.42", "H -1.69 0.89 1.57", "C 1.12 1.50 0.00", "H 0.65 2.37 -0.45", "H 1.38 1.78 1.03", "H 2.07 1.28 -0.50", "H -1.96 0.52 -1.05", "O -8.86 0.98 -4.70", "O -4.48 3.41 -3.24", "O -4.11 1.06 -5.39", "O -5.37 -0.16 -2.74", "O -2.05 1.98 -3.49", "O -11.67 1.76 -4.40", "O -8.46 3.31 -3.00", "O -10.89 -0.20 -2.87", "O -10.99 3.52 -2.72", "O -2.92 -0.46 -3.25", "O -8.23 0.68 -2.12", "Zr -0.97 0.16 -3.57", "O -6.24 1.86 -4.12", "H -2.37 3.63 -1.57", "H -7.69 1.29 -1.60", "O -11.68 -3.77 -2.73", "H -2.10 -2.27 -1.62", "Zr -10.41 -2.27 -3.44", "O -8.43 -1.67 -3.57", "H -6.81 -1.71 -1.42", "Zr -7.10 -0.13 -3.84", "Zr -9.73 5.08 -3.44", "O -2.61 -2.95 -2.09"]}, "run_times": ["the ground state of a slab in VASP, in PBEsol and then r²SCAN and then HSE06, with its answer to a field (140 atoms): 3,564 s on 16 vCPUs (AMD EPYC).", "a core hole of a slab in VASP, in PBEsol and then r²SCAN and then HSE06, 6 runs (140 atoms): 1,878 to 3,756 s each on 16 vCPUs (AMD EPYC, Intel Xeon)."]}